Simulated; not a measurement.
{"conductor": "Al (fcc)", "boundary": "Σ19 (331)[1-10] symmetric tilt boundary", "disorientation_deg": 26.5, "guest": "Mg", "series": ["The resistance that guests add to the Σ19 (331)[1-10] symmetric tilt boundary of Al (fcc)", "The resistance that Mg adds to conductors' grain boundaries"], "method": "Landauer transmission at zero bias between two semi-infinite perfect crystals, from plane-wave PAW DFT in our DFT code, in r²SCAN, PBEsol and LAK (the meta-GGA of Lebeda, Aschebrock and Kümmel), all on one structure. The junction's potential comes from a slab of 53 atoms, with about 15 Å or more of each crystal, k-points that span 38 Å or more, a Gaussian smearing of 0.1 eV and no search for lower electronic states. Each crystal's potential comes from a bulk run of its own. The plane waves fade out smoothly around 300 eV in r²SCAN, 300 eV in PBEsol and 570 eV in LAK. The conductance per area, G, is averaged over the electrons' energies at 300 K, with the atoms at rest, and is summed over 1,589 inequivalent k-points in r²SCAN, which the program refined. With G₁ and G₂ the perfect crystals' ballistic conductances, the specific resistance is 1/G − (1/G₁ + 1/G₂)/2, a formula that takes the arriving electrons' directions to be randomised. 1 fΩ m² is 10⁻¹⁵ Ω m². Those sizes and methods are of the cell with 5.75 guests per nm². The clean boundary has the same cutoffs, in its own repeat.", "structure_found_by": "The clean boundary is flat, ordered and at 0 K. 1,290 trials on interatomic potentials, ranked by the learned potential PET-MAD, proposed its forms. r²SCAN relaxed the best in a periodic bicrystal, whose boundaries are about 14 Å apart, and this is the lowest that ended soundly, or the simplest that ties with it. It was then set between two perfect crystals at r²SCAN's lattice, which were held at the offset of that bicrystal's grains, and r²SCAN relaxed the 20 Å between them again, in a slab with about 7 Å or more of each. At 1.15 guests per nm², a learned potential proposed the guest's sites, r²SCAN relaxed 6 of them, and the lowest sound one was taken. Each denser cell starts from that site in a smaller repeat, with no new search, so it needn't be the lowest form at its coverage, and whether it would form wasn't calculated. Every cell was relaxed as a bicrystal with guests at one of its two boundaries, whose grains could part and slide, and then between perfect crystals as the clean one was. The guests are an ordered array, and not a random one. The dilute guest had no moment over 0.1 μB, so no cell has spin.", "tests": "On 15 ordered grain boundaries in 11 conductors, 25 Å of each crystal in the slab changed the resistance by at most 0.5%. Relaxing a region about 10 Å thicker around each of those boundaries changed its resistance by at most 2%. As a second code, SIESTA with TBtrans repeated 200 of our smaller ordered boundaries in PBEsol, on the same structures and by the same formula. Of those, 95 had a guest, and 183 were drawn at random. It gave no result on 2 more. Our DFT code's whole resistance differed from SIESTA's by a median 1.3%, and by at most 20%. In seven null tests, in which the guest was the host's own atom in a shaken supercell, the resistance came within 1.5% of the clean boundary's, and our margin for a real change is twice that. Without the refined run, what the guests add in the main method moved by a median 0.2% of the clean boundary's resistance, and by at most 3%, in 51 cells of 19 cases. A null test at copper's coherent twin was then 3.6% off, so without that run the margin is 7% at a boundary that reflects under a tenth.", "lab_check": "We found no usable measurement of what a known amount of an impurity adds to a boundary's resistance. On elemental metals' clean boundaries this method missed its lab check, as in earlier studies, since real polycrystals resisted up to several times as much.", "the_dilute_site": {"about": "In r²SCAN, PBEsol and RPBE, on r²SCAN's structures, scaled to each method's lattice, at a fixed length and at 0 K. A negative energy favours the boundary over the guest's lowest site in the bulk. In 20 tests, twice the area moved such an energy by about 0.04 eV on average (3 to 6% of the mean size), and by 0.2 eV at most. The lab check above isn't of these energies.", "sort": "in place of Al", "distance_from_the_boundary's_plane_A": 0.0, "segregation_energy_eV": {"r²SCAN": -0.26, "PBEsol": -0.22, "RPBE": -0.23}}, "by_coverage": [{"guests_per_nm2": 1.15, "guests'_spacing_along_their_rows_and_between_those_A": [9.4, 9.3], "doubts": ["Some of these results are doubtful; see the notes after them."], "results": {"r²SCAN": {"specific_resistance_fOhm_m2": 0.396, "conductance_per_fOhm_m2": 0.8897, "perfect_crystal's_ballistic_conductance_per_fOhm_m2": 1.37, "percent_of_channels_reflected": 35.2, "program's_estimate_of_the_k_sum's_error_in_the_conductance_percent": 0.7}, "PBEsol": {"specific_resistance_fOhm_m2": 0.361, "conductance_per_fOhm_m2": 0.9545, "perfect_crystal's_ballistic_conductance_per_fOhm_m2": 1.46, "percent_of_channels_reflected": 34.4, "program's_estimate_of_the_k_sum's_error_in_the_conductance_percent": 0.6}, "LAK": {"specific_resistance_fOhm_m2": 0.404, "conductance_per_fOhm_m2": 0.8718, "perfect_crystal's_ballistic_conductance_per_fOhm_m2": 1.35, "percent_of_channels_reflected": 35.2, "program's_estimate_of_the_k_sum's_error_in_the_conductance_percent": 0.7}}, "clean_boundary's_specific_resistance_fOhm_m2": {"r²SCAN": 0.373, "PBEsol": 0.338, "LAK": 0.382}, "added_resistance_fOhm_m2": {"r²SCAN": 0.022, "PBEsol": 0.022, "LAK": 0.022}, "added_as_percent_of_the_clean": {"r²SCAN": 6, "PBEsol": 7, "LAK": 6}, "agreement": "All 3 methods with a value have it raise the resistance, by 6% to 7%.", "in_r²SCAN": {"guest's_neighbours_within_1.25_times_its_shortest_bonds_A": {"Al": [2.87, 2.87, 2.92, 2.92, 2.93, 2.93, 2.97, 2.97, 2.97, 2.97, 3.03, 3.03]}, "widening_over_the_clean_boundary_A": 0.06, "grains'_slide_from_the_start_A": 0.0, "largest_change_in_a_distance_under_3.5_A_from_the_start_A": 0.05, "guest's_Bader_charge_e": "left out, as the program doubted its basins"}, "notes_on_the_results": {"doubts": ["In r²SCAN and PBEsol and LAK this cell or the clean one lacks the second, refined self-consistent run, so their difference is less sure."]}}, {"guests_per_nm2": 2.88, "guests'_spacing_along_their_rows_and_between_those_A": [5.6, 6.1], "doubts": ["Some of these results are doubtful; see the notes after them."], "results": {"r²SCAN": {"specific_resistance_fOhm_m2": 0.434, "conductance_per_fOhm_m2": 0.8604, "perfect_crystal's_ballistic_conductance_per_fOhm_m2": 1.37, "percent_of_channels_reflected": 37.4, "program's_estimate_of_the_k_sum's_error_in_the_conductance_percent": 0.6}, "PBEsol": {"specific_resistance_fOhm_m2": 0.401, "conductance_per_fOhm_m2": 0.9206, "perfect_crystal's_ballistic_conductance_per_fOhm_m2": 1.46, "percent_of_channels_reflected": 36.9, "program's_estimate_of_the_k_sum's_error_in_the_conductance_percent": 0.6}, "LAK": {"specific_resistance_fOhm_m2": 0.441, "conductance_per_fOhm_m2": 0.8446, "perfect_crystal's_ballistic_conductance_per_fOhm_m2": 1.35, "percent_of_channels_reflected": 37.2, "program's_estimate_of_the_k_sum's_error_in_the_conductance_percent": 0.6}}, "clean_boundary's_specific_resistance_fOhm_m2": {"r²SCAN": 0.373, "PBEsol": 0.338, "LAK": 0.382}, "added_resistance_fOhm_m2": {"r²SCAN": 0.061, "PBEsol": 0.062, "LAK": 0.059}, "added_as_percent_of_the_clean": {"r²SCAN": 16, "PBEsol": 18, "LAK": 15}, "agreement": "All 3 methods with a value have it raise the resistance, by 15% to 18%.", "in_r²SCAN": {"guest's_neighbours_within_1.25_times_its_shortest_bonds_A": {"Al": [2.82, 2.83, 2.94, 2.94, 2.94, 2.94, 2.98, 2.98, 2.99, 2.99, 3.06, 3.06]}, "widening_over_the_clean_boundary_A": 0.14, "grains'_slide_from_the_start_A": 0.0, "largest_change_in_a_distance_under_3.5_A_from_the_start_A": 0.16, "guest's_Bader_charge_e": "left out, as the program doubted its basins"}, "notes_on_the_results": {"doubts": ["In r²SCAN and PBEsol and LAK this cell or the clean one lacks the second, refined self-consistent run, so their difference is less sure."]}}, {"guests_per_nm2": 5.75, "guests'_spacing_along_their_rows_and_between_those_A": [2.8, 6.2], "doubts": ["Some of these results are doubtful; see the notes after them."], "results": {"r²SCAN": {"specific_resistance_fOhm_m2": 0.496, "conductance_per_fOhm_m2": 0.8156, "perfect_crystal's_ballistic_conductance_per_fOhm_m2": 1.37, "percent_of_channels_reflected": 40.5, "program's_estimate_of_the_k_sum's_error_in_the_conductance_percent": 0.6}, "PBEsol": {"specific_resistance_fOhm_m2": 0.466, "conductance_per_fOhm_m2": 0.8667, "perfect_crystal's_ballistic_conductance_per_fOhm_m2": 1.45, "percent_of_channels_reflected": 40.4, "program's_estimate_of_the_k_sum's_error_in_the_conductance_percent": 0.6}, "LAK": {"specific_resistance_fOhm_m2": 0.504, "conductance_per_fOhm_m2": 0.8005, "perfect_crystal's_ballistic_conductance_per_fOhm_m2": 1.34, "percent_of_channels_reflected": 40.4, "program's_estimate_of_the_k_sum's_error_in_the_conductance_percent": 0.6}}, "clean_boundary's_specific_resistance_fOhm_m2": {"r²SCAN": 0.373, "PBEsol": 0.338, "LAK": 0.382}, "added_resistance_fOhm_m2": {"r²SCAN": 0.123, "PBEsol": 0.128, "LAK": 0.122}, "added_as_percent_of_the_clean": {"r²SCAN": 33, "PBEsol": 38, "LAK": 32}, "agreement": "All 3 methods with a value have it raise the resistance, by 32% to 38%.", "in_r²SCAN": {"guest's_neighbours_within_1.25_times_its_shortest_bonds_A": {"Mg": [2.82, 2.82], "Al": [2.99, 2.99, 2.99, 2.99, 3.04, 3.04, 3.04, 3.04, 3.11, 3.11]}, "widening_over_the_clean_boundary_A": 0.26, "grains'_slide_from_the_start_A": 0.01, "largest_change_in_a_distance_under_3.5_A_from_the_start_A": 0.14, "guest's_Bader_charge_e": "left out, as the program doubted its basins"}, "notes_on_the_results": {"doubts": ["In r²SCAN and PBEsol and LAK this cell or the clean one lacks the second, refined self-consistent run, so their difference is less sure."]}}], "the_boundary": {"about": "In r²SCAN, for the clean boundary in the periodic bicrystal. A bond joins atoms within 3.41 Å. An atom is disturbed if its neighbours lie, as a root mean square, over a tenth of the shortest bond from their places in either grain.", "lattice_constants_A": [3.995, 3.995, 3.995], "energy_J_m2": 0.6, "excess_volume_A3_per_A2": 0.47, "repeat's_area_A2": 17.4, "the_boundary's_plane_is": "a mirror", "disturbed_atoms_per_nm2": 28.8, "net_bonds_missing_per_nm2": 17.3, "shortest_distances_A": {"bicrystal": {"Al–Al": 2.59}, "bulk": {"Al–Al": 2.82}}}, "structure_at_5.75_guests_per_nm2": {"guest's_place_among_the_atoms_between_counted_from_0": 10, "repeat_in_the_plane_A": [[2.8246, 0.0, 0.0], [-1.4123, 6.1562, 0.0]], "lower_crystal": {"fills_the_heights_below_A": 4.303, "vectors_A": [[-2.8246, 0.0, 0.0], [-1.4123, -6.1562, 0.0], [1.4123, 2.2681, 0.9164]], "atoms_A": [["Al", 1.425, 1.955, 6.594]]}, "atoms_between_A": [["Al", 0.013, 3.573, 4.767], ["Al", 1.425, 5.837, 5.674], ["Al", 1.425, 1.947, 6.591], ["Al", 0.012, 4.213, 7.496], ["Al", 0.012, 0.339, 8.423], ["Al", 1.425, 2.603, 9.344], ["Al", 0.012, 4.869, 10.211], ["Al", 0.012, 0.998, 11.186], ["Al", 1.424, 3.243, 12.103], ["Al", 0.012, 5.487, 12.896], ["Mg", 0.012, 1.679, 14.222], ["Al", 0.012, 5.486, 15.547], ["Al", 1.424, 3.241, 16.341], ["Al", 0.012, 0.997, 17.258], ["Al", 0.012, 4.867, 18.233], ["Al", 1.424, 2.601, 19.099], ["Al", 0.012, 0.336, 20.02], ["Al", 0.012, 4.211, 20.947], ["Al", 1.424, 1.944, 21.853], ["Al", 1.424, 5.835, 22.769], ["Al", 0.012, 3.57, 23.676]], "upper_crystal": {"fills_the_heights_above_A": 24.141, "vectors_A": [[2.8246, 0.0, 0.0], [1.4123, 6.1562, 0.0], [-1.4123, -2.2681, 0.9164]], "atoms_A": [["Al", 0.012, 4.22, 20.933]]}}, "run_times": ["r²SCAN relaxation between two leads, in our DFT code, 2 runs (37 atoms): 9 to 28 s each on 16 vCPUs (AMD EPYC, AMD EPYC 9755).", "r²SCAN relaxation of a bicrystal and its third vector, in our DFT code (150 atoms): 8 s on one H100.", "r²SCAN relaxation of a bicrystal and its third vector, in our DFT code (150 atoms): 17 s on 32 vCPUs (AMD EPYC).", "r²SCAN relaxation between two leads, in our DFT code, 2 runs (74 to 185 atoms): 8 to 12 s each on one H100.", "r²SCAN transmission in our DFT code, 2 runs (106 to 265 atoms): 59 to 176 s each on one H100.", "PBEsol transmission in our DFT code, 2 runs (106 to 265 atoms): 59 to 148 s each on one H100.", "LAK transmission in our DFT code, 2 runs (106 to 265 atoms): 117 to 307 s each on one H100.", "r²SCAN transmission in our DFT code, 2 runs (53 atoms): 548 to 716 s each on 16 vCPUs (Intel Xeon).", "PBEsol transmission in our DFT code, 2 runs (53 atoms): 304 to 450 s each on 16 vCPUs (Intel Xeon).", "LAK transmission in our DFT code, 2 runs (53 atoms): 291 to 712 s each on 16 vCPUs (AMD EPYC).", "r²SCAN relaxation of a bicrystal and its third vector, in our DFT code, 4 runs (30 to 60 atoms): 7 to 29 s each on 16 vCPUs (AMD EPYC, AMD EPYC 9755)."]}